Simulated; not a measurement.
{"formula": "SrTiIr", "space_group": "P4/nmm", "property": "Bader charges", "method": {"name": "r²SCAN, with Bader's analysis of the density", "program": "our DFT code", "known_error": "In our tests on over 100 crystals, our DFT code's and VASP's mean charges of an element differed by 0.01 e in the median, and by about 0.3 e at most, in perchlorates, where our DFT code's match a calculation with all the electrons."}, "notes": ["A Bader charge is not an oxidation state: in a salt it's usually smaller, and in an alloy it also counts how the atoms share the space.", "Our own script averages the atoms' charges, and gives any maximum of the density on a bond between two like atoms of a non-metal or metalloid to those atoms.", "Electrons between the atoms, as in an electride, count as an atom's unless the density has a maximum there.", "The values leave out spin–orbit coupling."], "structure": {"origin_choice": 2, "cell": {"a": 4.267, "c": 8.517}, "sites": [["Sr", "2c", 0.25, 0.25, 0.3287], ["Ti", "2a", 0.75, 0.25, 0], ["Ir", "2c", 0.25, 0.25, 0.8419]], "relaxed_in": "r²SCAN", "starting_structure": "a calculated one from the Alexandria database"}, "values": {"mean_charges_e": {"Sr": 1.25, "Ti": 1.36, "Ir": -2.61}, "mean_basin_volumes_Å3": {"Sr": 24.3, "Ti": 11.0, "Ir": 42.2}}, "ground_state": {"method": "r²SCAN", "program": "our DFT code", "energy_above_hull_meV_per_atom": 61, "magnetic_order": "none"}, "run_times": {"this_property": ["Our DFT code, r²SCAN single point with Bader charges (6 atoms, 512 k-points): 17 s on 4 vCPUs (AMD EPYC)."]}}